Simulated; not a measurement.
{"series": "Ru adatoms on Ta(110), with a pseudomorphic cap beneath them", "what_changes": "the cap", "about": "These values are gathered from the members' own records, and the series may have further members that aren't given here. A pair of members is compared in the methods that have both. The methods disagree on it if two put it in opposite orders, each by more than any stated margin, and it's otherwise too close to tell if one is within that margin. Signs are counted likewise. A percentage is null where the mean size is within the margin. Agreement between methods doesn't show that they're right.", "quantities": [{"quantity": "barrier for hopping, in the easiest direction, in eV", "methods_and_checks": [{"for": ["none"], "about": "Plane-wave PAW in the DFT code. Sites and paths were searched on a learned potential that was corrected to each member's first method, and were converged in every semilocal one, while any hybrid's values are single points. A barrier for hopping is the highest saddle on the lowest route that was found from the adatom's lowest site to a copy of it, less that site's energy. On flat faces, mostly of metals, r²SCAN+rVV10's barriers have a median error of 26% against 87 measurements, which misses our mark of 20%."}, {"for": ["1 Ti layer", "2 Ti layers", "1 Nb layer", "2 Nb layers", "1 Mo layer", "2 Mo layers", "1 Ru layer", "2 Ru layers", "1 W layer", "2 W layers"], "about": "Plane-wave PAW in the DFT code. Sites and paths were searched on a learned potential that was corrected to each member's first method, and were converged in every semilocal one, while any hybrid's values are single points. A barrier for hopping is the highest saddle on the lowest route that was found from the adatom's lowest site to a copy of it, less that site's energy. On flat faces, mostly of metals, r²SCAN+rVV10's barriers have a median error of 26% against 87 measurements, which misses our mark of 20%. No strained, capped, alloyed or partly covered metal was among them."}], "members": [{"member": "none", "r²SCAN+rVV10": 0.676, "PBEsol": 0.67, "RPBE": 0.649}, {"member": "1 Ti layer", "note": "Its own record lists a doubt.", "PBEsol": 0.331, "r²SCAN+rVV10": 0.523, "RPBE": 0.309}, {"member": "2 Ti layers", "note": "Its own record lists a doubt.", "PBEsol": 0.476, "r²SCAN+rVV10": 0.373, "RPBE": 0.361}, {"member": "1 Nb layer", "r²SCAN+rVV10": 0.51, "PBEsol": 0.53, "RPBE": 0.5}, {"member": "2 Nb layers", "r²SCAN+rVV10": 0.459, "PBEsol": 0.491, "RPBE": 0.452}, {"member": "1 Mo layer", "r²SCAN+rVV10": 0.779, "PBEsol": 0.793, "RPBE": 0.678}, {"member": "2 Mo layers", "r²SCAN+rVV10": 0.626, "PBEsol": 0.642, "RPBE": 0.601}, {"member": "1 Ru layer", "note": "Its own record lists a doubt.", "PBEsol": 0.486, "r²SCAN+rVV10": 0.504, "RPBE": 0.443}, {"member": "2 Ru layers", "note": "Its own record lists a doubt. In PBEsol and r²SCAN+rVV10 its slab has a lower, reconstructed top layer, from which any adsorption energy counts.", "PBEsol": 0.491, "RPBE": 0.409}, {"member": "1 W layer", "r²SCAN+rVV10": 0.839, "PBEsol": 0.851, "RPBE": 0.779}, {"member": "2 W layers", "r²SCAN+rVV10": 0.833, "PBEsol": 0.839, "RPBE": 0.788}], "agreement": {"margin": 0.02, "all methods": {"on_each_member's_sign": {"agree": 11, "disagree": 0}, "on_each_pair's_order": {"agree": 43, "disagree": 2, "too_close_to_tell": 10}}, "RPBE against PBEsol": {"on_each_member's_sign": {"agree": 11, "disagree": 0}, "on_each_pair's_order": {"agree": 48, "disagree": 0, "too_close_to_tell": 7}, "mean_difference": -0.0574, "mean_absolute_difference_as_percent_of_the_mean_size": 9.6, "mean_absolute_difference_in_changes_between_members_as_percent_of_their_mean_size": 19.6}, "r²SCAN+rVV10 against PBEsol": {"on_each_member's_sign": {"agree": 10, "disagree": 0}, "on_each_pair's_order": {"agree": 36, "disagree": 2, "too_close_to_tell": 7}, "mean_difference": 0.0013, "mean_absolute_difference_as_percent_of_the_mean_size": 6.9, "mean_absolute_difference_in_changes_between_members_as_percent_of_their_mean_size": 33.7}}}, {"quantity": "adsorption energy, in eV", "methods_and_checks": ["Plane-wave PAW in the DFT code. Sites and paths were searched on a learned potential that was corrected to each member's first method, and were converged in every semilocal one, while any hybrid's values are single points. An adsorption energy is from the clean slab and the free atom, and is negative where the atom binds. Against 26 measured adsorption energies of metal atoms, nearly all on metals, r²SCAN+rVV10's median error is 26% (0.53 eV; always guessing the measured median gives 15%), and it binds too strongly in 21. That misses our mark of 10%."], "members": [{"member": "none", "r²SCAN+rVV10": -6.925, "PBEsol": -7.766, "RPBE": -6.422}, {"member": "1 Ti layer", "note": "Its own record lists a doubt.", "PBEsol": -7.669, "r²SCAN+rVV10": -6.543, "RPBE": -6.106}, {"member": "2 Ti layers", "note": "Its own record lists a doubt.", "PBEsol": -7.782, "r²SCAN+rVV10": -6.774, "RPBE": -6.279}, {"member": "1 Nb layer", "r²SCAN+rVV10": -6.254, "PBEsol": -7.161, "RPBE": -5.853}, {"member": "2 Nb layers", "r²SCAN+rVV10": -6.201, "PBEsol": -7.132, "RPBE": -5.786}, {"member": "1 Mo layer", "r²SCAN+rVV10": -6.106, "PBEsol": -7.061, "RPBE": -5.604}, {"member": "2 Mo layers", "r²SCAN+rVV10": -5.934, "PBEsol": -6.941, "RPBE": -5.512}, {"member": "1 Ru layer", "note": "Its own record lists a doubt.", "PBEsol": -7.194, "r²SCAN+rVV10": -6.027, "RPBE": -5.441}, {"member": "2 Ru layers", "note": "Its own record lists a doubt. In PBEsol and r²SCAN+rVV10 its slab has a lower, reconstructed top layer, from which any adsorption energy counts.", "PBEsol": -7.16, "r²SCAN+rVV10": -6.052, "RPBE": -5.427}, {"member": "1 W layer", "r²SCAN+rVV10": -6.45, "PBEsol": -7.36, "RPBE": -5.979}, {"member": "2 W layers", "r²SCAN+rVV10": -6.455, "PBEsol": -7.389, "RPBE": -5.997}], "agreement": {"margin": 0.02, "all methods": {"on_each_member's_sign": {"agree": 11, "disagree": 0}, "on_each_pair's_order": {"agree": 44, "disagree": 8, "too_close_to_tell": 3}}, "PBEsol against r²SCAN+rVV10": {"on_each_member's_sign": {"agree": 11, "disagree": 0}, "on_each_pair's_order": {"agree": 46, "disagree": 6, "too_close_to_tell": 3}, "mean_difference": -0.99, "mean_absolute_difference_as_percent_of_the_mean_size": 15.6, "mean_absolute_difference_in_changes_between_members_as_percent_of_their_mean_size": 32.1}, "RPBE against r²SCAN+rVV10": {"on_each_member's_sign": {"agree": 11, "disagree": 0}, "on_each_pair's_order": {"agree": 51, "disagree": 2, "too_close_to_tell": 2}, "mean_difference": 0.483, "mean_absolute_difference_as_percent_of_the_mean_size": 7.6, "mean_absolute_difference_in_changes_between_members_as_percent_of_their_mean_size": 21.4}}}, {"quantity": "barrier for exchange with a surface atom, in eV", "methods_and_checks": ["Plane-wave PAW in the DFT code. Sites and paths were searched on a learned potential that was corrected to each member's first method, and were converged in every semilocal one, while any hybrid's values are single points. In an exchange the adatom takes a surface atom's place, and that atom becomes the adatom. On flat faces, mostly of metals, r²SCAN+rVV10's barriers have a median error of 26% against 87 measurements, which misses our mark of 20%. No strained, capped, alloyed or partly covered metal was among them."], "members": [{"member": "2 Ti layers", "note": "Its own record lists a doubt.", "PBEsol": 0.872, "r²SCAN+rVV10": 1.075, "RPBE": 1.146}, {"member": "1 Mo layer", "r²SCAN+rVV10": 1.134, "PBEsol": 1.094, "RPBE": 1.1}, {"member": "2 Ru layers", "note": "Its own record lists a doubt. In PBEsol and r²SCAN+rVV10 its slab has a lower, reconstructed top layer, from which any adsorption energy counts.", "RPBE": 0.796}], "agreement": {"margin": 0.02, "all methods": {"on_each_member's_sign": {"agree": 2, "disagree": 0}, "on_each_pair's_order": {"agree": 0, "disagree": 1}}, "PBEsol against RPBE": {"on_each_member's_sign": {"agree": 2, "disagree": 0}, "on_each_pair's_order": {"agree": 0, "disagree": 1}, "mean_difference": -0.14, "mean_absolute_difference_as_percent_of_the_mean_size": 12.5, "mean_absolute_difference_in_changes_between_members_as_percent_of_their_mean_size": 582.6}, "r²SCAN+rVV10 against RPBE": {"on_each_member's_sign": {"agree": 2, "disagree": 0}, "on_each_pair's_order": {"agree": 0, "disagree": 1}, "mean_difference": -0.0185, "mean_absolute_difference_as_percent_of_the_mean_size": 4.7, "mean_absolute_difference_in_changes_between_members_as_percent_of_their_mean_size": 228.3}}}]}